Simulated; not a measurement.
{"formula": "CuSCN", "space_group": "P6_3mc", "property": "point defect", "of": {"defect": "N on S's site"}, "method": {"name": "r²SCAN supercell at one k-point, searched from several starting structures in PBEsol, relaxed in VASP, given its energies by single points in our DFT code, corrected for its size, and set against HSE06's band edges", "program": "VASP 6.6.1 for the supercells' structures, with our DFT code for their energies, our DFT code for the band edges and the permittivity, and pydefect 0.10.1 for the correction", "known_error": "This sort of defect wasn't checked systematically, but donors' levels deeper than 0.1 eV were 0.4 eV from measured ones on average, and anion vacancies' 0.6 eV; formation energies were 0.5 eV off for Schottky and Frenkel pairs, nearly all in halides, and a like calculation of neutral oxygen vacancies was 0.8 eV off. All those tests but the oxygen vacancies' had VASP's energies for the supercells, and not our DFT code's. The cells weren't relaxed again in our DFT code, which would usually change the energies only slightly."}, "notes": ["Charges from +1 to −1 were calculated, in a supercell of 56 atoms whose images lie 10.0 Å apart. There, at one mean-value k-point, away from Γ, VASP relaxed ten defect structures with PBEsol, and then, with r²SCAN, the best at each charge that the defect held. A relaxation stops, often at its first step in the second functional, once it is predicted to gain under 4 meV more in the first or 8 meV in the second, and that gain is counted. One that runs out of steps may have up to 50 meV left. The size correction (after Kumagai and Oba) uses a static permittivity of 4.8 to 6.4 by axis.", "The remaining notes are on the crystal's structure and ground state.", "r²SCAN puts Cu's and Ag's filled d levels too high, so such a compound's gap is typically 0.6 to 1.1 eV too narrow, and can close."], "caution": "Some of these results are doubtful; see the notes after them.", "values": {"host_band_gap_eV": 3.2, "stable_charges": [0, -1], "transition_levels": [{"charges": "0/-1", "above_valence_band_eV": 0.96, "below_conduction_band_eV": 2.24}], "formation_energy_with_fermi_level_at_valence_band_top_eV": {"0": 0.66, "-1": 1.62}, "formation_energy_with_fermi_level_in_mid_gap_eV": 0.02, "growth_for_these_energies": {"chemical_potentials_from_elements_at_0_K_eV": {"N": 0.0, "S": -0.42}, "in_equilibrium_with": ["the phases into which the crystal would decompose, in its place", "solid CuS from our own calculations", "solid Cu₃S₂ (structure by analogy)"]}, "opposite_growth": {"chemical_potentials_from_elements_at_0_K_eV": {"N": 0.0, "S": 0.0}, "in_equilibrium_with": ["the phases into which the crystal would decompose, in its place", "elemental S"], "adds_to_formation_energy_eV": 0.42}, "unpaired_electrons": {"0": 1, "-1": 0}}, "structure": {"cell": {"a": 3.789, "c": 10.915}, "sites": [["Cu", "2b", "1/3", "2/3", 0], ["C", "2b", "1/3", "2/3", 0.2793], ["N", "2b", "1/3", "2/3", 0.1726], ["S", "2b", "1/3", "2/3", 0.4315]], "relaxed_in": "r²SCAN", "starting_structure": "a calculated one from the Materials Project"}, "ground_state": {"method": "r²SCAN", "program": "our DFT code", "energy_above_hull_meV_per_atom": 286, "magnetic_order": "none"}, "notes_on_the_results": {"notes": ["Aligned by the mean electrostatic potential, HSE06's valence-band top lies 0.64 eV below r²SCAN's, and its conduction-band bottom 0.36 eV above r²SCAN's, whose gap is 2.20 eV with the supercell's settings. Unless it is said below, a deep level stays put while those edges move, so its depth changes by that edge's shift.", "The formation energies and levels are from single points in our DFT code with r²SCAN, at the same k-point, on the structures that VASP relaxed: the perfect cell's and the defect's at charges of +1, 0 and −1, and also as the trapped hole distorts it. The elements' energies are our DFT code's too, as the chemical potentials are. The structures, the spins, the orbitals that decide which states count and the relaxation that follows a capture are VASP's. So are r²SCAN's own gap and band edges above.", "At a charge of −1, it has 1 C at 1.28 Å and 3 Cu at 1.95 Å, where S had 1 C at 1.66 Å and 3 Cu at 2.31 Å, and lies 0.3 Å off the site. At a charge of 0, with one unpaired electron and 59% of the atoms' spin on three Cu and two N, it has 1 C at 1.28 Å and 3 Cu at 1.91 to 2.02 Å, where S had 1 C at 1.66 Å and 3 Cu at 2.31 Å, and lies 0.3 Å off the site.", "By these energies the crystal can't form from N₂ at 1000 K and 1 bar (−1.03 eV for N), so, of the growths that its competing phases allow, the one that needs the least of that gas is taken, whether or not it is the best. These energies put the crystal 282 meV per atom above its competing phases of other formulas, so it is taken as level with them, which narrows the chemical potentials' range or fixes them.", "The following capture's numbers are only for information, and aren't settled, since its level may in truth be shallow. At a charge of 0 the defect can capture an electron from the conduction-band bottom, which frees 2.24 eV. The atoms then move, by 3.3 amu^½ Å in mass-weighted distance, and give 0.11 eV to phonons, so the emission peaks at 2.13 eV. Of that relaxation, 0.05 eV is the correction for the cell's size, mostly for the ions' polarisation beyond it. The motion and its forces are only those within the cell. They relax too little within the cell for the phonons' energy to be told from noise, but by a classical estimate the band is 0.18 eV wide at half its height at 300 K. As it came, that energy is 68 meV, for a Huang–Rhys factor of 1.7, which is only for information. The two states' parabolas cross 10.0 eV up, which is the classical barrier to capture without light. Any error in HSE06's gap passes into these energies.", "With the Fermi level at the valence-band top, the formation energy is 1.88 eV at a charge of +1. By these runs that charge is never stable, and in a larger cell the defect may not keep it.", "With the Fermi level less than 1.58 eV below the conduction-band bottom its energy is below zero, so it would form until it had pushed the Fermi level back. No growth is in equilibrium with so unstable a crystal. Its own atoms' chemical potentials are on average 0.28 eV higher than those that are used, and one element's may be many times that, which would shift the formation energies, but not the levels.", "The depth of the level (0/−1) is nearly all the valence-band top's move to HSE06's and the size correction, so it may in truth be shallow. Only the nearest neighbours are listed, so longer bonds may be left out. HSE06 often makes so wide a gap too narrow, by a few tenths of an eV or, in the widest, by over 2 eV, so levels may lie further from one edge or both than is given, and one just inside the true gap may be missed. The edges' error also passes into the formation energies of charged states, and of those with a shallow or localised carrier."]}, "run_times": {"this_property": ["Our DFT code, r²SCAN single point, 6 runs: from 6 s (8 atoms, 108 k-points) to 71 s (56 atoms, 1 k-point, spin-polarised, charged cell) on 4 vCPUs (Intel Xeon), summing to 4.0 min.", "Our DFT code, HSE06 single point with band energies (8 atoms, 108 k-points, bands at 2 k-points): 28 s on 16 vCPUs (AMD EPYC).", "Our DFT code, r²SCAN single point with band energies, 2 runs (8 atoms, 192 k-points): 6 s (bands at 4 k-points) and 15 s (bands at 17 k-points) on 4 vCPUs (Intel Xeon).", "Our DFT code, r²SCAN DFPT Γ-point phonons, permittivity and Born charges with their ground state (8 atoms, 147 k-points, further k-points of its own for the field's response): 1.9 min on 4 vCPUs (Intel Xeon Platinum 8259CL).", "pydefect, finite-size charge corrections, 18 runs: 2 to 4 s each on 4 vCPUs, summing to 45 s.", "Its runs, timed or not, include those on the perfect crystal, and any on an element, but not those behind its hull of competing phases."]}}